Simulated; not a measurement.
{"formula": "CrHfVO6", "space_group": "P4_2nm", "property": "relaxed structure and formation energy", "method": {"name": "r²SCAN+U (U = 1 eV on Cr and 1 eV on V)", "program": "dft", "known_error": "On oxides and halides with a U in our tests, it missed measured formation enthalpies by 0.03 eV per atom and volumes by 1% on average. Its competing phases and elements may have used any of our builds. Put on one zero, their energies agreed within 0.13 meV per atom in nine of ten, but about one magnetic run in fifty ended in another state."}, "notes": ["A learned potential took the relaxation's first steps, and DFT finished it. No distortion of lower symmetry was looked for, except any that an order of spins or orbitals brings, so the crystal may be unstable against one.", "The values with spin–orbit coupling rest on a further run, with no atom moved and the spins started along c. All the others leave it out.", "The hull is built from a list of measured and predicted phases of these elements, in the same method. Most of those were relaxed by a learned potential and then loosely by DFT, which in a few left the potential's cell as it was.", "The energies of the metals with a U, and of O₂, F₂ and Cl₂, each have a shift that is fitted to measured formation enthalpies.", "A label such as O1 counts that element's sites, in the structure's order.", "The formation energy is relative to Cr's fitted energy, hcp Hf, V's fitted energy and O₂'s fitted energy.", "Our list of phases has no other structure of this formula, so none was compared.", "In our tests on oxides, the gap in r²SCAN with a U missed measured ones by 0.5 eV on average, and was about as often too wide as too narrow.", "r²SCAN+U can choose the wrong magnetic order, or give one to a crystal that really has none."], "values": {"formation_energy_eV_per_atom": -2.783, "energy_above_hull_meV_per_atom": 95, "band_gap_eV": 0.86, "gap_is_direct": false, "least_direct_gap_eV": 0.95, "density_g_per_cm3": 6.53, "volume_Å3_per_atom": 10.67, "magnetic_order": "ferromagnetic", "kind_of_order_is_decided_in_this_method": true, "net_moment_μB_per_formula_unit": 3.0, "formation_energy_with_spin_orbit_eV_per_atom": -2.782, "band_gap_with_spin_orbit_eV": 0.86, "dimensions_of_bonding": 3, "is_polar": true, "nearest_neighbours_Å": {"V–O": 1.83, "Cr–O": 1.95, "Hf–O": 2.03}, "neighbours": {"Cr": "6 O (2 at 1.95, 2 at 1.99 and 2 at 2.00 Å) [CrO₆ octahedron, angles 76 to 99°]", "Hf": "6 O (2 at 2.03, 2 at 2.07 and 2 at 2.12 Å) [HfO₆ octahedron, angles 74 to 101°]", "V": "6 O (2 at 1.83 and 4 at 1.91 Å) [VO₆ octahedron, angles 78 to 97°]", "O1": "1 V at 1.91 Å, 1 Cr at 1.95 Å and 1 Hf at 2.07 Å", "O2": "1 V at 1.83 Å, 1 Cr at 1.99 Å and 1 Hf at 2.12 Å", "O3": "1 V at 1.91 Å, 1 Cr at 2.00 Å and 1 Hf at 2.03 Å"}, "shortest_distances_of_other_pairs_Å": {"Cr–Hf": 2.96, "Hf–V": 3.0, "Cr–V": 3.03}, "lowest_mixture_of_other_formulas": [{"formula": "CrVO4", "space_group": "Cmcm", "share_of_atoms": 0.667, "formation_energy_eV_per_atom": -2.367, "structure_is_from": "the Materials Project"}, {"formula": "HfO2", "space_group": "P2_1/c", "share_of_atoms": 0.333, "formation_energy_eV_per_atom": -3.9, "structure_is_from": "the Materials Project"}], "energy_above_that_mixture_meV_per_atom": 95}, "structure": {"cell": {"a": 4.622, "c": 8.989}, "sites": [["Cr", "2a", 0, 0, 0], ["Hf", "2a", 0, 0, 0.3298], ["V", "2a", 0, 0, 0.6632], ["O", "4c", 0.1838, 0.1838, 0.8286], ["O", "4c", 0.1962, 0.1962, 0.5178], ["O", "4c", 0.2081, 0.2081, 0.1627]], "relaxed_in": "r²SCAN+U (U = 1 eV on Cr and 1 eV on V)", "before_relaxation": {"source": "a calculated one from the Alexandria database", "space_group": "P4_2nm", "cell": {"a": 4.687, "c": 9.101}, "sites": [["Cr", "2a", 0, 0, 0], ["Hf", "2a", 0, 0, 0.3302], ["V", "2a", 0, 0, 0.6646], ["O", "4c", 0.1857, 0.1857, 0.8265], ["O", "4c", 0.1938, 0.1938, 0.5148], ["O", "4c", 0.2074, 0.2074, 0.1645]]}}, "notes_on_the_results": {"notes": ["Through its 6 O, Cr shares edges with 1 Hf and 1 V, and corners with 4 Hf and 4 V. Through its 6 O, Hf shares edges with 1 Cr and 1 V, and corners with 4 Cr and 4 V. Through its 6 O, V shares edges with 1 Cr and 1 Hf, and corners with 4 Cr and 4 Hf.", "Occupations of the d shells' natural orbitals, out of 1 for each spin, with U = 1 eV on Cr and 1 eV on V: Cr, majority 0.97, 0.95 × 2, 0.32, 0.30 and minority 0.25, 0.23, 0.10, 0.09, 0.08; V, majority 0.38 × 2, 0.33, 0.32, 0.26 and minority 0.37, 0.35, 0.25, 0.23, 0.21.", "The band gap is indirect, from M to Γ. Both edges of the gap belong to the majority spin. The least direct gap within one spin lies at a point near k = (0.5, 0.5, 0.17). Here k is in the reciprocal axes of the conventional cell."]}, "run_times": {"relaxation_and_ground_state": ["The learned potential PET-OMat, first guess at the structure, which DFT may not use (18 atoms): 17 s on 4 vCPUs (AMD EPYC).", "r²SCAN+U single point, 7 runs (18 atoms): from 13 s (100 k-points, light settings) to 38 s (192 k-points, spin-polarised) on 4 vCPUs (AMD EPYC), summing to 3.0 min.", "r²SCAN+U single point, 8 runs (spin-polarised): from 18 s (18 atoms, 256 k-points) to 48 s (36 atoms, 128 k-points) on 16 vCPUs (AMD EPYC), summing to 4.2 min.", "r²SCAN+U relaxation (18 atoms, 100 k-points, spin-polarised, 7 steps): 20 s on 16 vCPUs (AMD EPYC).", "r²SCAN+U single point with band energies, 3 runs (18 atoms, 256 k-points, spin-polarised): from 14 s (bands at 6 k-points) to 22 s (bands at 72 k-points) on 16 vCPUs (AMD EPYC), summing to 53 s.", "r²SCAN+U single point with band energies (18 atoms, 64 k-points, bands at 15 k-points, spin-polarised): 29 s on 4 vCPUs (AMD EPYC).", "r²SCAN+U+SOC single point with band energies (18 atoms, 64 k-points, bands at 15 k-points): 21 s on 16 vCPUs (AMD EPYC).", "Together these used 1.8 vCPU-hours."]}}